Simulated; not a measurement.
{"formula": "Rb4Ce3ScTe8", "space_group": "R-3m", "property": "altermagnetism and spin splitting", "method": {"name": "r²SCAN+rVV10", "program": "dft", "known_error": "Its classing of a given order agreed with a second analysis for all 137 antiferromagnets in our tests, so it is as sure as the calculated order and structure."}, "notes": ["These values belong to the calculated collinear order, which may well not be the real one, and another order would have others.", "The values leave out spin–orbit coupling.", "The remaining notes are on the crystal's structure and ground state.", "r²SCAN leaves the 4f electron of trivalent Ce at the Fermi level, which can make an insulator a metal. A partly filled 4f shell has several states in r²SCAN, and a calculation can end in one that is up to 0.1 eV per atom above the lowest.", "r²SCAN+rVV10 can choose the wrong magnetic order, or give one to a crystal that really has none."], "caution": "The crystal's structure or ground state is in some doubt; see the notes after the results.", "values": {"is_altermagnet": false, "largest_spin_moment_within_a_sphere_μB": 1.04}, "structure": {"cell": {"a": 9.167, "c": 25.25}, "sites": [["Rb", "3a", 0, 0, 0], ["Rb", "9e", 0.5, 0, 0], ["Ce", "9d", 0.5, 0, 0.5], ["Sc", "3b", 0, 0, 0.5], ["Te", "6c", 0, 0, 0.237], ["Te", "18h", 0.1575, 0.8425, 0.5669]], "relaxed_in": "r²SCAN+rVV10", "starting_structure": "a calculated one from the Alexandria database"}, "ground_state": {"method": "r²SCAN+rVV10", "program": "dft", "energy_above_hull_meV_per_atom": 16, "magnetic_order": "antiferromagnetic", "kind_of_order_is_decided_in_this_method": false}, "notes_on_the_results": {"notes": ["In the calculated order, spins are opposed in 2/3 of the Ce–Ce pairs at 4.58 Å. The real crystal's pattern can be another.", "It isn't an altermagnet, since a translation takes one spin's atoms to the other's, which makes the two spins' bands the same at every k-point. None of the orders that were searched is one.", "The remaining notes are on the crystal's structure and ground state.", "The magnetic order is undecided, since the lowest states are too close to rank with confidence.", "Beside the open 4f shell of trivalent Ce, the gap in r²SCAN+rVV10 usually opens at the 4f levels, and one of this size was typically a third of HSE06's in our tests."]}}